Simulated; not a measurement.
{"formula": "Sc6NiRu2", "space_group": "Fmmm", "property": "plasma frequency and Fermi velocity", "method": {"name": "r²SCAN", "program": "The DFT code and BoltzTraP2 26.3.1", "known_error": "In our tests on 28 metals, its plasma frequencies missed the measured ones by 13% in the median and were mostly too high, most of all in the magnets Fe and FeSn, at 1.7 and 2.6 times the measured."}, "notes": ["BoltzTraP2 interpolated the bands from 561 irreducible k-points. The sums over the Fermi surface are at 300 K, without spin–orbit coupling. The plasma frequency is Drude's, unscreened. All electrons are taken to have one mean free path λ, which isn't calculated. Correlations that make electrons heavier are left out.", "These are the figures of the magnetic order that is given, and can change much with that order.", "The remaining notes are on the crystal's structure and ground state.", "r²SCAN can give a metal moments that are too large, or that the real one lacks, and can choose the wrong order."], "values": {"plasma_frequency_eV": 1.85, "rms_fermi_velocity_1e5_m_per_s": 2.73, "resistivity_times_mean_free_path_1e-16_ohm_m2": 42.8, "lowest_plasma_frequency_eV": 1.26, "highest_plasma_frequency_eV": 2.49, "resistivity_times_mean_free_path_along_best_axis_1e-16_ohm_m2": 27.0, "resistivity_times_mean_free_path_along_worst_axis_1e-16_ohm_m2": 79.6, "spin_polarisation_of_current_percent": 55}, "structure": {"cell": {"a": 4.533, "b": 11.455, "c": 13.603}, "sites": [["Sc", "8h", 0, 0.3656, 0], ["Sc", "16m", 0, 0.1342, 0.1667], ["Ni", "4a", 0, 0, 0], ["Ru", "8i", 0, 0, 0.3347]], "relaxed_in": "r²SCAN", "starting_structure": "a calculated one from the Alexandria database"}, "ground_state": {"method": "r²SCAN", "program": "dft", "energy_above_hull_meV_per_atom": 38, "magnetic_order": "ferromagnetic"}, "notes_on_the_results": {"notes": ["The plasma frequency is 2.49 eV along b, 1.59 along a and 1.26 along c, with a root mean square of 1.85.", "The resistivity times λ is 27.0 × 10⁻¹⁶ Ω m² along b, 49.1 along a and 79.6 along c, with a harmonic mean of 42.8.", "The mean plasma frequency is 1.63 eV for the majority spin and 0.88 eV for the minority spin, which add in squares. In these sums the two spins have 0.27 and 0.08 states per eV and atom, with root-mean-square velocities of 2.73 and 2.72 × 10⁵ m/s. With one relaxation time, the current's spin polarisation is 55%, in favour of the majority spin."]}, "run_times": {"this_property": ["r²SCAN single point with band energies, 5 runs (9 atoms, 640 k-points, spin-polarised): from 31 s (bands at 90 k-points) to 57 s (bands at 320 k-points) on 16 vCPUs (AMD EPYC), summing to 3.5 min.", "BoltzTraP2, band interpolation and Boltzmann transport, 3 runs (9 atoms, 14 bands): from 5 s (90 irreducible k-points) to 7 s (561 irreducible k-points) on 4 vCPUs (AMD EPYC), summing to 18 s.", "Together these used 57 vCPU-minutes."]}}